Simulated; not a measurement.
{"title": "Diffusion of Hf through Nb₄N₃, by Nb vacancies", "series": ["Guests in Nb₄N₃, on the Nb site", "Hf in conducting nitrides, on a metal's site"], "method": "Plane-wave PAW DFT in our DFT code, in a neutral periodic cell of the ideal crystal, of fixed size, at 0 K, with no zero-point energy or spin–orbit coupling. The learned potential PET-OMat-S 1.0 proposed starting structures, and gives none of the values. r²SCAN relaxed them with quicker settings: a 2×2×2 k-mesh, a smearing of 0.2 eV, coarser grids, larger cores for a host's late metals, and plane waves that fade out around 390 eV. r²SCAN's energies are single points at those structures, on a 6×6×6 mesh (interpolated from a coarser one) with that cutoff at 510 eV and a search for lower electronic and magnetic states, and are extrapolated from a smearing of 0.1 eV to none. PBEsol, RPBE and optB86b-vdW gave single points on the coarse mesh, with spin only where r²SCAN has moments and with those structures stretched to each one's own lattice, and take r²SCAN's correction for the mesh.", "search": "The potential found 22 forms and tried 83 paths between them. r²SCAN then made 18 relaxations, screened the saddles that could matter by single points, and made 10 climbing-image elastic bands, from bent starts. No saddle's vibrations were calculated. The search allows one vacancy, within 5.5 Å of the guest, and at most one host atom on a wrong site, so it leaves out clusters of vacancies. This is diffusion through the perfect lattice, while in a real film grain boundaries are often much faster.", "definitions": "The migration barrier is the highest saddle of the lowest path found on which the guest can travel without end, over the defect's lowest form. The pair has to travel as a whole, so the vacancy must also get round the guest, or leave it and come back. A binding energy is positive where the two attract. The activation energies are the highest saddle over the lone guest on its site, with and without the cost of making the vacancy, and hold at low temperature while few guests are paired. But where a vacancy costs less than the binding energy, most guests on these sites are paired in equilibrium, so the one with equilibrium vacancies counts from the pair, and equals the migration barrier. Clusters aren't allowed for. A guest that prefers another sort of site has to pay that difference too. A removed host atom goes to a reservoir at either of two limits. Each is where the host meets that pure element (body-centred cubic Nb; N₂ gas) or, if that comes first, where the other element's vacancies cost nothing. Each method has its own limits, which are named as in r²SCAN. These are outer bounds, which ignore antisites, the host's other compounds and any that the guest would form. A relaxation volume is by how much the defect would swell the crystal at a fixed shape (which the bulk modulus also assumes), and directions are on the conventional cell's three axes.", "known_errors": "Against measurements, the main method's activation energies with equilibrium vacancies, taken at a pure element's chemical potential or midway between the two and not at these records' narrower limits, were 51% off on average (2.25 eV, and at worst 101% too high, for Mo in MoSi₂) for 10 cases in TiC, ZrC, NbC, NiAl, MoSi₂, TiSi₂, CoSi₂ and TiN, and 9 were too high. That misses our mark for the values. The other functionals erred alike. The cell's size and the search's limits explain a part. The rest, which wasn't tested, is probably that real samples are off stoichiometry, and diffuse by clusters of defects or along boundaries. So diffusion in a real film may be many decades faster. The barrier wasn't checked apart from the other terms. In tests, a final mesh 1.6 times as dense moved 9 barriers by 0.01 eV on average (0.4% of their size, and 0.03 eV at most), and 21 vacancies' formation energies by 0.03 eV on average (1.4% of their size, and 0.13 eV at most). Cells of twice the size moved 14 barriers by 0.09 eV on average (3.0% of their size, and 0.39 eV at most), and 12 vacancies' formation energies by 0.07 eV on average (2.3% of their size, and 0.29 eV at most). VASP in our DFT code's place moved 7 barriers by 0.01 eV on average (0.3% of their size, and 0.02 eV at most), and 4 vacancies' formation energies by 0.01 eV on average (0.3% of their size, and 0.02 eV at most). The search can miss a lower path or form. Of 53 routes that a test searched again, twice as hard and with other potentials, 4 ended with a saddle or a resting form over 0.1 eV lower, and 2 with one that much higher, by up to 23% of the barrier. Binding energies are less sure in proportion. The denser mesh moved 7 of them by 0.03 eV on average (9% of their size, and 0.06 eV at most), and the larger cells moved 10 by 0.04 eV (10%, and 0.14 eV at most).", "host": {"name": "Nb₄N₃", "structure": "Nb₄N₃ type, which is rock salt with ordered vacancies on a quarter of the nitrogen sites", "space_group": "I4/mmm (139)", "r²SCAN lattice constants, Å": [4.396, 4.396, 8.615], "r²SCAN bulk modulus, GPa": 299, "supercell": "112 sites, at least 12.31 Å from their images", "formation energy, eV per atom": {"r²SCAN": -1.13, "PBEsol": -1.17, "RPBE": -0.84, "optB86b-vdW": -1.16}, "r²SCAN mean Bader charges, e": {"Nb": 1.36, "N": -1.82}, "r²SCAN chemical potentials, in eV from the pure elements'": {"Nb-rich (where N vacancies cost nothing)": {"Nb": -0.1, "N": -2.51}, "N-rich (where Nb vacancies cost nothing)": {"Nb": -1.73, "N": -0.34}}}, "values": {"migration barrier, eV": {"r²SCAN": 4.05, "PBEsol": 3.91, "RPBE": 3.76, "optB86b-vdW": 3.84}, "vacancy's formation energy, eV": {"against pure Nb": {"r²SCAN": 1.73, "PBEsol": 2.21, "RPBE": 1.45, "optB86b-vdW": 2.07}, "Nb-rich (where N vacancies cost nothing)": {"r²SCAN": 1.63, "PBEsol": 2.2, "RPBE": 1.37, "optB86b-vdW": 2.05}, "N-rich (where Nb vacancies cost nothing)": {"r²SCAN": 0.0, "PBEsol": 0.16, "RPBE": 0.0, "optB86b-vdW": 0.04}}, "activation energy with equilibrium vacancies, eV": {"Nb-rich (where N vacancies cost nothing)": {"r²SCAN": 5.59, "PBEsol": 6.02, "RPBE": 5.05, "optB86b-vdW": 5.81}, "N-rich (where Nb vacancies cost nothing)": {"r²SCAN": 4.05, "PBEsol": 3.98, "RPBE": 3.76, "optB86b-vdW": 3.84}}, "binding energy of the lowest pair, eV": {"r²SCAN": 0.08, "PBEsol": 0.09, "RPBE": 0.09, "optB86b-vdW": 0.08}, "activation energy at a fixed concentration of vacancies, eV": {"r²SCAN": 3.96, "PBEsol": 3.82, "RPBE": 3.68, "optB86b-vdW": 3.76}, "the path's highest hop that moves the guest": {"in which": "the guest moves 2.95 Å", "its top over the lowest pair, eV": {"r²SCAN": 3.27, "PBEsol": 3.16, "RPBE": 3.05, "optB86b-vdW": 3.08}}, "directions": "That barrier is for travel within the (0 0 1) plane or any equivalent. A vacancy that goes further than 5.5 Å from the guest wasn't tried, and might open more directions at that barrier.", "migration barrier in all three dimensions (an upper bound), eV": {"r²SCAN": 4.56, "PBEsol": 4.56, "RPBE": 4.19, "optB86b-vdW": 4.47}, "agreement": "r²SCAN, PBEsol, RPBE and optB86b-vdW put the migration barrier from 3.76 to 4.05 eV, a spread of 7% of r²SCAN's value."}, "rates": {"about": "Each is log₁₀ of a rate in s⁻¹, as ν exp(−E/kT) with that functional's energy. ν is 4.4 THz, the frequency in a sine-shaped well of the limiting hop's r²SCAN height, length and mass. That leaves out the entropy and the number of equivalent hops, which can add two or more decades, and an error of 0.1 eV is 0.75 decades at 400 °C.", "one pair's passages over the highest saddle": {"100 °C": {"r²SCAN": -42.0, "PBEsol": -40.1, "RPBE": -38.2, "optB86b-vdW": -39.2}, "400 °C": {"r²SCAN": -17.7, "PBEsol": -16.6, "RPBE": -15.5, "optB86b-vdW": -16.1}, "800 °C": {"r²SCAN": -6.4, "PBEsol": -5.7, "RPBE": -5.0, "optB86b-vdW": -5.4}}}, "the lowest form, in r²SCAN": {"form": "The guest is on a site of Nb, 0.01 Å from its centre. Empty site: Nb (4.2 Å from the guest).", "guest's nearest atoms' distances, Å": {"N": [2.19, 2.19, 2.2, 2.2, 2.2]}, "guest's Bader charge, e": 1.89, "guest's Bader volume, Å³": 11.8, "guest's moment, μB": 0.0, "relaxation volume, Å³": -1.3, "atoms around the guest (x y z from it, Å)": "N 0.00 0.00 2.19; N 0.00 -2.19 0.04; N 2.19 0.00 0.04; N -2.19 0.00 0.04; N 0.00 2.19 0.04; Nb 0.00 2.26 -2.15; Nb 0.00 -2.26 -2.15; Nb 2.26 0.00 -2.15; Nb -2.26 0.00 -2.15; Nb -2.21 -2.21 0.15; Nb -2.21 2.21 0.15; Nb 2.21 -2.21 0.15; Nb 2.21 2.21 0.15; Nb -2.21 0.00 2.21; Nb 0.00 2.21 2.21; Nb 0.00 -2.21 2.22; Nb 2.21 0.00 2.21"}, "the highest saddle, in r²SCAN": {"on a hop in which": "an atom of Nb moves 3.07 Å", "that atom's nearest atoms' distances, Å": {"N": [2.05, 2.25, 2.46], "Nb": [2.54]}, "guest's nearest atoms' distances, Å": {"N": [2.15, 2.18, 2.21, 2.22]}, "guest's Bader charge, e": 1.54, "guest's Bader volume, Å³": 12.8, "guest's moment, μB": 0.0, "relaxation volume, Å³": 0.3, "atoms around the guest (x y z from it, Å)": "N 0.01 -0.07 -2.15; N -0.02 -0.22 2.17; N -2.21 -0.06 0.05; N 2.22 -0.09 0.02; Nb -0.79 -2.53 0.97; Nb -0.01 2.11 2.15; Nb 0.02 2.19 -2.10; Nb -2.20 -0.15 -2.15; Nb -2.21 2.15 0.03; Nb 2.24 2.14 0.03; Nb -0.09 -2.30 -2.08; Nb 2.13 -0.11 2.26; Nb -2.17 -0.09 2.27; Nb 2.22 -0.09 -2.22; Nb 2.21 -2.30 0.05"}, "path": {"about": "Energies here are r²SCAN's with the quicker settings, over form A, which is the lowest with the final ones. These hops can be repeated without end, and each round advances the guest by 3.11 Å along [1 1 0] on average.", "forms": {"A": {"energy, eV": 0.0, "form": "The guest is on a site of Nb, 0.01 Å from its centre. Empty site: Nb (4.2 Å from the guest)."}, "B": {"energy, eV": 0.52, "form": "The guest is on a site of Nb, 0.08 Å from its centre. Empty site: Nb (3.0 Å from the guest)."}, "C": {"energy, eV": 0.48, "form": "The guest is on a site of Nb, 0.06 Å from its centre. Empty site: Nb (3.0 Å from the guest)."}, "D": {"energy, eV": 1.16, "form": "The guest is on a site of Nb, 0.04 Å from its centre. Empty site: Nb (3.1 Å from the guest)."}, "E": {"energy, eV": 0.63, "form": "The guest is on a site of Nb, 0.02 Å from its centre. Empty site: Nb (5.3 Å from the guest)."}, "F": {"energy, eV": 1.33, "form": "The guest is on a site of Nb, 0.05 Å from its centre. Empty site: Nb (4.4 Å from the guest)."}}, "hops": [{"from": "A", "to": "B", "in which": "an atom of Nb moves 3.0 Å", "top, eV": 3.27}, {"from": "B", "to": "C", "in which": "the guest moves 2.95 Å", "top, eV": 3.23}, {"from": "C", "to": "D", "in which": "an atom of Nb moves 3.07 Å", "top, eV": 4.01}, {"from": "D", "to": "E", "in which": "an atom of Nb moves 2.99 Å", "top, eV": 3.78}, {"from": "E", "to": "F", "in which": "an atom of Nb moves 3.0 Å", "top, eV": 3.92}, {"from": "F", "to": "E", "in which": "an atom of Nb moves 3.0 Å", "top, eV": 3.92}, {"from": "E", "to": "D", "in which": "an atom of Nb moves 2.99 Å", "top, eV": 3.78}, {"from": "D", "to": "C", "in which": "an atom of Nb moves 3.07 Å", "top, eV": 4.01}, {"from": "C", "to": "B", "in which": "the guest moves 2.95 Å", "top, eV": 3.23}, {"from": "B", "to": "A", "in which": "an atom of Nb moves 3.0 Å", "top, eV": 3.27}]}, "run_times": ["r²SCAN relaxation of the perfect supercell, in our DFT code (112 atoms): 61 s on 16 vCPUs (AMD EPYC).", "r²SCAN single points at the full cutoff, on the fine mesh with a search for lower electronic states, and on the coarse mesh, in our DFT code, 2 runs (111 to 112 atoms): 877 to 1,091 s each on 16 vCPUs (AMD EPYC).", "single points in PBEsol, RPBE, optB86b-vdW, in our DFT code, 2 runs (111 to 112 atoms): 123 to 143 s each on 8 vCPUs (AMD EPYC).", "relaxations of a reference crystal or molecule in each functional, in our DFT code, 8 runs (1 to 7 atoms): 7 to 106 s each on 8 vCPUs (AMD EPYC).", "a search for forms and paths with the learned potential PET-OMat-S 1.0, which only proposes structures (111 atoms): 470 s on 8 vCPUs (Intel Xeon).", "a stretch of the search for the lowest path, which is many r²SCAN relaxations and elastic bands, in our DFT code (111 atoms): 244 s on one H100.", "r²SCAN single points at the full cutoff, on the fine mesh with a search for lower electronic states, and on the coarse mesh, in our DFT code, 9 runs (111 to 112 atoms): 42 to 57 s each on one H100.", "single points in PBEsol, RPBE, optB86b-vdW, in our DFT code, 2 runs (111 to 112 atoms): 12 to 42 s each on one H100.", "a search for single sites' forms with the learned potential PET-OMat-S 1.0, which only proposes structures, 2 runs (111 to 112 atoms): 96 to 933 s each on 4 vCPUs (AMD EPYC).", "r²SCAN relaxations of one site, in our DFT code, 2 runs (111 to 112 atoms): 233 to 590 s each on 8 vCPUs (AMD EPYC, AMD EPYC 9755)."]}